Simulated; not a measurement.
{"title": "Si₃H₈(g) → Si₃H₇* + H*, at neighbouring atoms of two dimers in one row (bare Ge and bare Ge) on Ge(001)-2×1", "sort": "dissociative adsorption", "process": "epitaxy on Ge from the vapour, or its doping, pretreatment or contamination", "equation": "Si₃H₈(g) → Si₃H₇* + H*", "surface": "Ge(001)-2×1: rows of dimers, eight to a cell. It is clean. The site is neighbouring atoms of two dimers in one row (Ge and Ge), which are bare. In the equation, * marks a group on the surface.", "molecules": ["trisilane"], "series": [{"series": "dissociative adsorption, as the reaction changes (crystal: Ge; face: (001)-2×1; cover of the other sites: none; at neighbouring atoms of two dimers in one row (bare Ge and bare Ge))", "what_changes": "the reaction", "here": "Si₃H₈(g) → Si₃H₇* + H*"}, {"series": "dissociative adsorption, as the crystal changes (reaction: Si₃H₈(g) → Si₃H₇* + H*; face: (001)-2×1; cover of the other sites: none; site: neighbouring atoms of two dimers in one row)", "what_changes": "the crystal", "here": "Ge, at neighbouring atoms of two dimers in one row (bare Ge and bare Ge)"}, {"series": "dissociative adsorption, as the site changes (reaction: Si₃H₈(g) → Si₃H₇* + H*; crystal: Ge; face: (001)-2×1; cover of the other sites: none)", "what_changes": "the site", "here": "at neighbouring atoms of two dimers in one row (bare Ge and bare Ge)"}], "method": {"slab": "The slab has 7 atomic layers, and was built at the bulk's r²SCAN+rVV10 lattice constants. Its lowest two layers are held, as is the underside's ending of H. The top's reconstruction and cover were chosen, and weren't tested against others. For this record DFT relaxed all but the 64 held atoms of the slab's 144 (Ge₁₁₂H₃₂), in a periodic cell of 16.00 by 16.00 Å at 90° (2.56 nm²) that is 27.5 Å high.", "dft": "Plane-wave PAW DFT in our DFT code, with a cutoff of 510 eV (around which the plane waves fade out), the single k-point (0.25, 0.25), Gaussian smearing of 0.02 eV and a dipole correction. Each gas is one molecule in a box, at the same cutoff. Structures were converged on r²SCAN+rVV10's own forces, to 0.03 eV/Å unless a doubt says otherwise, by our optimiser, in which a learned potential only chooses the next point. Each energy is then a single point with a search for lower electronic states, magnetic ones included. The values in HSE06-D3(BJ), rev-vdW-DF2 and RPBE are such single points on r²SCAN+rVV10's structures, and not those methods' own minima or saddles. RPBE has no dispersion term, so can put a state that dispersion binds, as it does a large adsorbed molecule, far too high.", "search": "Paths were searched with the potential PET-MAD (PET-MAD-S 1.6, learned from r²SCAN without spin), with D3(BJ) added. From 2 choices of reacting atoms it relaxed 112 poses with the bonds half made, tried to climb from 19 of them to saddles, and drove the bonds from 10 other starts, and found 13 paths, repeats included. 6 of the lowest paths were then tried in DFT. The record gives one that runs downhill from the gas if there is one, and otherwise the lowest, preferring those without side reactions. Each saddle has a negative curvature in DFT, and was followed down on both sides. A lower path, or another reaction altogether, may exist. Any barrier between the gas and the path's start wasn't searched for in DFT.", "zero_point_terms": "They are harmonic, from the vibrations of 18 atoms at and around the reacting bonds, with all the others held. Each is for r²SCAN+rVV10's own states, and needn't suit a method whose value is between others.", "warnings": "The optimiser's points go through the program's interface for dynamics, which can warn of a trajectory's energy whenever the search jumps to an unrelated structure. A real change of electronic state at a given structure shows against its single point, and is then listed as a doubt."}, "known_errors": ["This sort of step missed our check against measurements. Against 3 measured activation energies of hydrides' and HCl's sticking on Si(001) and Ge(001), with zero-point terms added and the lowest of our mechanisms for each, r²SCAN+rVV10 was off by 0.33 eV on average (98% of their mean size), and too low in each. On the same structures the error was 0.26 eV (77%) in HSE06-D3(BJ), 0.21 eV (62%) in rev-vdW-DF2, 0.19 eV (57%) in RPBE. An apparent activation energy of sticking is only a rough measure of the saddle's energy from the gas.", "In 94 random steps of this kind, a second search with two to four times the tries found a path more than 0.1 eV lower, or one with no barrier, in 6, where barriers averaged 1.0 eV. Six slower ones hadn't ended, and neither search can find a mechanism that wasn't among its routes.", "On our structures, mostly of non-metals, VASP's single points repeated 133 of r²SCAN+rVV10's barriers to 0.008 eV on average (1% of their mean size), and 159 reaction energies to 0.012 eV (1%). A finer k-mesh moved such values by under 0.01 eV on average (under 1%), and by 0.17 eV at most.", "Energies are electronic ones, extrapolated to no smearing, with no zero-point, thermal or entropy terms and no spin–orbit coupling. They hold for this slab and coverage, and the slab's size wasn't varied for this case."], "reacting_bonds": {"site_and_mechanism": "Si₃H₇ goes to a surface Ge atom and H to the other", "bonds_to_form": ["Si146–Ge15", "H147–Ge11"], "bonds_to_break": ["Si146–H147"]}, "outcome": "One saddle was found on the path.", "values": [{"quantity": "barrier", "definition": "The energy of the saddle less that of the adsorbed complex. The path itself starts 0.16 eV above the latter, and no barrier between those two was calculated.", "eV": {"r²SCAN+rVV10": 0.56, "HSE06-D3(BJ)": 0.7, "rev-vdW-DF2": 0.47, "RPBE": 0.12}, "agreement": "The slab's 3 methods with dispersion span 0.23 eV, or 41% of r²SCAN+rVV10's value.", "zero_point_term_to_add_eV": {"r²SCAN+rVV10": -0.08}}, {"quantity": "saddle's energy from the gas", "definition": "The energy of the saddle less that of the reactants apart. It's negative where the saddle lies below the gas's level.", "eV": {"r²SCAN+rVV10": -0.22, "HSE06-D3(BJ)": -0.4, "rev-vdW-DF2": -0.12, "RPBE": 0.78}, "agreement": "The slab's 3 methods with dispersion agree on the sign, and span 0.28 eV, or 127% of r²SCAN+rVV10's value. RPBE, without dispersion, has the opposite sign to r²SCAN+rVV10.", "zero_point_term_to_add_eV": {"r²SCAN+rVV10": -0.05}}, {"quantity": "reverse barrier", "definition": "The energy of the saddle less that of the path's end.", "eV": {"r²SCAN+rVV10": 1.58, "HSE06-D3(BJ)": 1.61, "rev-vdW-DF2": 1.26, "RPBE": 1.17}, "agreement": "The slab's 3 methods with dispersion span 0.35 eV, or 22% of r²SCAN+rVV10's value.", "zero_point_term_to_add_eV": {"r²SCAN+rVV10": -0.07}}, {"quantity": "largest rise", "definition": "Each method's own largest rise from one state to a later one, between the reactants and the products, among the states that it calculated. In r²SCAN+rVV10 it's from the adsorbed complex to the saddle.", "eV": {"r²SCAN+rVV10": 0.56, "HSE06-D3(BJ)": 0.7, "rev-vdW-DF2": 0.47, "RPBE": 0.78}, "agreement": "The slab's 3 methods with dispersion span 0.23 eV, or 41% of r²SCAN+rVV10's value.", "zero_point_term_to_add_eV": {"r²SCAN+rVV10": -0.08}}, {"quantity": "adsorption energy", "definition": "The energy of the adsorbed complex less that of the reactants apart. It's negative where the gas binds, before it reacts. Only places near the reacting sites were searched.", "eV": {"r²SCAN+rVV10": -0.79, "HSE06-D3(BJ)": -1.09, "rev-vdW-DF2": -0.6, "RPBE": 0.67}, "agreement": "The slab's 3 methods with dispersion agree on the sign, and span 0.49 eV, or 62% of r²SCAN+rVV10's value. RPBE, without dispersion, has the opposite sign to r²SCAN+rVV10.", "zero_point_term_to_add_eV": {"r²SCAN+rVV10": 0.02}}, {"quantity": "reaction energy", "definition": "The energy of the path's end less that of the reactants apart. It's negative where the step releases energy. The product is the minimum in which this path ends, and may not be the lowest.", "eV": {"r²SCAN+rVV10": -1.81, "HSE06-D3(BJ)": -2.01, "rev-vdW-DF2": -1.38, "RPBE": -0.39}, "agreement": "The slab's 3 methods with dispersion agree on the sign, and span 0.63 eV, or 35% of r²SCAN+rVV10's value. RPBE, without dispersion, has the same sign as r²SCAN+rVV10.", "zero_point_term_to_add_eV": {"r²SCAN+rVV10": 0.02}}], "rate_constants": {"about": "log₁₀ of rates in s⁻¹ over one saddle at one site, by harmonic transition-state theory. Each takes its method's energies, and r²SCAN+rVV10's quantum vibrations of the atoms that the zero-point terms cover, with those under 50 cm⁻¹ raised to that. The spread is that of the methods with dispersion. It isn't the whole error, since tunnelling, other paths, anharmonic motion and the other atoms' entropy are left out. None is given where a barrier is too low for the theory, or from a molecule that the method binds by under 3kT. They haven't been checked against measurements, and aren't rates of growth or etching.", "tables": [{"of": "From the gas over the saddle. It's for a free site and an ideal gas at 1 Torr, and holds while adsorbed molecules mostly desorb again. None is given where they would mostly fill the site.", "rates": [{"celsius": 300, "log10_per_second": {"r²SCAN+rVV10": 1.5, "HSE06-D3(BJ)": 3.0, "rev-vdW-DF2": 0.6, "RPBE": -7.3}, "spread_in_decades": 2.4}, {"celsius": 400, "log10_per_second": {"r²SCAN+rVV10": 1.3, "HSE06-D3(BJ)": 2.5, "rev-vdW-DF2": 0.5, "RPBE": -6.3}, "spread_in_decades": 2.0}, {"celsius": 500, "log10_per_second": {"r²SCAN+rVV10": 1.1, "HSE06-D3(BJ)": 2.2, "rev-vdW-DF2": 0.4, "RPBE": -5.5}, "spread_in_decades": 1.8}]}, {"of": "From the adsorbed complex over the saddle. The molecule can desorb instead, so this doesn't rank gases by how readily they react.", "rates": [{"celsius": 300, "log10_per_second": {"r²SCAN+rVV10": 8.3, "HSE06-D3(BJ)": 7.1, "rev-vdW-DF2": 9.1, "RPBE": null}, "spread_in_decades": 2.0}, {"celsius": 400, "log10_per_second": {"r²SCAN+rVV10": 9.0, "HSE06-D3(BJ)": 7.9, "rev-vdW-DF2": 9.6, "RPBE": null}, "spread_in_decades": 1.7}, {"celsius": 500, "log10_per_second": {"r²SCAN+rVV10": 9.5, "HSE06-D3(BJ)": 8.6, "rev-vdW-DF2": 10.0, "RPBE": null}, "spread_in_decades": 1.4}]}, {"of": "Backwards from the path's end over the saddle.", "rates": [{"celsius": 300, "log10_per_second": {"r²SCAN+rVV10": -0.7, "HSE06-D3(BJ)": -1.0, "rev-vdW-DF2": 2.1, "RPBE": 2.9}, "spread_in_decades": 3.1}, {"celsius": 400, "log10_per_second": {"r²SCAN+rVV10": 1.3, "HSE06-D3(BJ)": 1.1, "rev-vdW-DF2": 3.7, "RPBE": 4.3}, "spread_in_decades": 2.6}, {"celsius": 500, "log10_per_second": {"r²SCAN+rVV10": 2.8, "HSE06-D3(BJ)": 2.6, "rev-vdW-DF2": 4.8, "RPBE": 5.4}, "spread_in_decades": 2.2}]}]}, "notes": ["HSE06-D3(BJ)'s values are less sure, since the program warned of the saddle (dispersion reference change)."], "states": {"about": "All of these are r²SCAN+rVV10's, unless a key names another method. An atom's number is its place in the cell, and a bonded neighbour is any atom within about 1.3 times the sum of the covalent radii, which at a saddle can be a mere contact. Energies count from the surface before the step, with any arriving gas far away. An imaginary wavenumber is from DFT's curvature along a direction that the optimiser's model gave, so its size is a lower limit. Stiff vibrations are the harmonic ones above 1300 cm⁻¹, of the atoms around the reacting bonds alone. Bader's charges are left out where their basins were doubtful, and on a slab with covalent bonds between like atoms, where their signs can mislead. Löwdin's are on another scale, and are too positive by the electrons that their orbitals miss, as their mean shows. A slab's gap and edges are those of the whole thin slab at its k-points, surface states and underside included, so they aren't the material's own. Those points omit Γ, so they can overstate even the slab's gap, and serve only to compare states. Where a molecule has no bound empty level, its LUMO is a state of its box. The dipole is the whole cell's, and is positive where its positive end is on top.", "in_order": [{"state": "the surface before the step", "is": "a minimum", "bonded_neighbours_Å": {"Ge11": "Ge27 2.44, Ge23 2.44, Ge12 2.53", "Ge15": "Ge27 2.53, Ge16 2.53, Ge31 2.53"}, "loewdin_charges_e": {"Ge11": 0.2, "Ge15": -0.09, "mean of all atoms": 0.03}, "gap_eV": {"r²SCAN+rVV10": 0.72, "HSE06-D3(BJ)": 1.07}, "band_edges_from_the_vacuum_eV": {"r²SCAN+rVV10": {"highest_filled": -5.14, "lowest_empty": -4.41}, "HSE06-D3(BJ)": {"highest_filled": -5.23, "lowest_empty": -4.15}}, "dipole_e_Å": -0.1}, {"state": "the arriving gas", "is": "a molecule of Si₃H₈", "lengths_Å": {"Si146–H147": 1.48}, "stiff_vibrations_per_cm": [2191, 2198, 2209, 2213, 2217, 2218, 2220, 2222], "bonded_neighbours_Å": {"Si146": "H147 1.48, H149 1.49, H148 1.49, Si145 2.34", "H147": "Si146 1.48"}, "loewdin_charges_e": {"Si146": 0.4, "H147": -0.06, "mean of all atoms": 0.05}, "homo_lumo_gap_eV": {"r²SCAN+rVV10": 6.35, "HSE06-D3(BJ)": 6.88}}, {"state": "the adsorbed complex", "is": "a minimum off the path, the lowest that was found with the gas whole, which may lie at another site", "energy_eV": -0.79, "lengths_Å": {"Si146–H147": 1.56, "H151–Ge14": 1.95, "H147–Ge11": 1.95}, "stiff_vibrations_per_cm": [1735, 1742, 2198, 2207, 2221, 2222, 2255, 2257], "bonded_neighbours_Å": {"Ge11": "H147 1.95, Ge27 2.47, Ge23 2.47, Ge12 2.57", "Ge14": "H151 1.95, Ge26 2.47, Ge30 2.47, Ge13 2.57", "Si146": "H149 1.47, H148 1.48, H147 1.56, Si145 2.35", "H147": "Si146 1.56, Ge11 1.95", "H151": "Si150 1.56, Ge14 1.95"}, "loewdin_charges_e": {"Ge11": 0.18, "Ge14": 0.18, "Si146": 0.46, "H147": -0.07, "H151": -0.07, "mean of all atoms": 0.03}, "gap_eV": {"r²SCAN+rVV10": 0.78, "HSE06-D3(BJ)": 1.13}, "dipole_e_Å": 0.26, "other_bonds_since_the_reactants": "Ge14–H151 formed"}, {"state": "the path's start", "is": "a minimum", "energy_eV": -0.62, "lengths_Å": {"Si146–Ge15": 3.54, "H147–Ge11": 4.25, "Si146–H147": 1.49}, "other_bonds_since_the_reactants": "Ge3–H153 formed"}, {"state": "the saddle", "is": "a saddle", "energy_eV": -0.22, "lengths_Å": {"Si146–Ge15": 2.8, "H147–Ge11": 1.94, "Si146–H147": 1.67}, "angles_deg": {"H147–Si146–Ge15": 75, "Si146–H147–Ge11": 167}, "imaginary_wavenumber_per_cm": 155, "stiff_vibrations_per_cm": [1826, 2111, 2148, 2152, 2192, 2202, 2213], "bonded_neighbours_Å": {"Ge11": "H147 1.94, Ge27 2.43, Ge23 2.52, Ge12 2.60", "Ge15": "Ge27 2.43, Ge31 2.49, Ge16 2.49, Si146 2.80", "Si146": "H148 1.49, H149 1.50, H147 1.67, Si145 2.36, Ge15 2.80", "H147": "Si146 1.67, Ge11 1.94"}, "loewdin_charges_e": {"Ge11": 0.14, "Ge15": -0.09, "Si146": 0.36, "H147": -0.09, "mean of all atoms": 0.03}, "gap_eV": {"r²SCAN+rVV10": 0.77, "HSE06-D3(BJ)": 1.12}, "dipole_e_Å": -0.02}, {"state": "the path's end", "is": "a minimum", "energy_eV": -1.81, "lengths_Å": {"Si146–Ge15": 2.39, "H147–Ge11": 1.55, "Si146–H147": 4.35}, "stiff_vibrations_per_cm": [1843, 2020, 2176, 2185, 2193, 2203, 2212, 2235], "bonded_neighbours_Å": {"Ge11": "H147 1.55, Ge27 2.46, Ge23 2.46, Ge12 2.58", "Ge15": "Si146 2.39, Ge31 2.46, Ge27 2.46, Ge16 2.50", "Si146": "H149 1.49, H148 1.49, Si145 2.34, Ge15 2.39", "H147": "Ge11 1.55"}, "loewdin_charges_e": {"Ge11": 0.06, "Ge15": -0.03, "Si146": 0.3, "H147": -0.03, "mean of all atoms": 0.03}, "gap_eV": {"r²SCAN+rVV10": 0.74, "HSE06-D3(BJ)": 1.09}, "dipole_e_Å": 0.18, "other_bonds_since_the_reactants": "Ge3–H153 formed"}]}, "structures": {"about": "Positions in Å of the reacting groups and the atoms that hold them, with the vacuum along +z. The slab is periodic in its plane, so two bonded atoms may be printed a cell apart. The minima and saddles are r²SCAN+rVV10's.", "the path's start": "Ge3 8.92 15.99 15.02; Ge11 8.98 8.00 14.93; Ge12 11.38 8.00 15.75; Ge15 8.65 12.02 15.65; Ge16 11.04 12.00 14.88; Ge23 8.08 5.87 14.13; Ge27 8.08 10.12 14.12; Ge31 8.11 13.88 14.06; Si145 6.14 13.43 17.67; Si146 6.70 11.31 18.52; H147 6.46 10.26 17.50; H148 8.11 11.27 18.97; H149 5.82 11.03 19.69; Si150 7.88 14.97 17.93; H151 7.69 15.92 19.05; H152 9.23 14.36 18.01; H153 7.93 15.91 16.70; H154 5.79 13.34 16.22; H155 4.95 13.99 18.37", "the saddle": "Ge3 8.92 15.99 15.07; Ge11 8.87 8.16 15.21; Ge12 11.40 8.05 15.81; Ge15 8.70 11.87 15.33; Ge16 11.13 11.97 14.82; Ge23 8.07 5.97 14.25; Ge27 8.11 10.03 13.86; Ge31 8.08 13.92 14.06; Si145 6.70 12.51 17.85; Si146 8.07 10.58 17.74; H147 8.29 9.34 16.65; H148 9.39 10.90 18.35; H149 7.41 9.61 18.67; Si150 8.22 14.30 17.93; H151 8.18 15.03 19.22; H152 9.61 13.86 17.67; H153 7.95 15.38 16.86; H154 5.87 12.60 16.61; H155 5.76 12.62 19.00", "the path's end": "Ge3 8.98 16.06 15.02; Ge11 8.81 7.96 15.39; Ge12 11.36 7.98 15.80; Ge15 8.74 11.99 15.29; Ge16 11.21 11.97 14.87; Ge23 8.12 5.94 14.15; Ge27 8.08 9.93 14.11; Ge31 8.08 13.99 14.03; Si145 6.31 13.66 17.60; Si146 8.19 12.26 17.59; H147 8.09 8.00 16.75; H148 9.31 12.91 18.33; H149 7.89 10.96 18.24; Si150 6.97 15.91 17.47; H151 6.13 16.81 16.65; H152 7.21 16.49 18.82; H153 8.38 15.97 16.84; H154 5.48 13.31 16.41; H155 5.46 13.53 18.82"}, "run_times": ["relaxations with the learned potential PET-MAD and D3(BJ) (144 atoms): 27 s on 8 vCPUs (AMD EPYC).", "r²SCAN+rVV10 relaxation in our DFT code, with the learned potential PET-MAD choosing the steps, 8 runs (144 to 158 atoms): 70 to 2,594 s each on 16 vCPUs (AMD EPYC, Intel Xeon).", "r²SCAN+rVV10 single point in our DFT code, with a search for lower electronic states, 9 runs (144 to 155 atoms): 153 to 759 s each on 16 vCPUs (AMD EPYC, Intel Xeon).", "search for the step's paths with the learned potential PET-MAD and D3(BJ) (155 atoms): 3,270 s on 16 vCPUs (AMD EPYC).", "r²SCAN+rVV10 relaxation of a molecule in our DFT code, with the learned potential PET-MAD choosing the steps (11 atoms): 22 s on 8 vCPUs (AMD EPYC).", "r²SCAN+rVV10 single point of a molecule in our DFT code, with a search for lower electronic states (11 atoms): 31 s on 8 vCPUs (AMD EPYC).", "r²SCAN+rVV10 search for saddles and their ends in our DFT code, with the learned potential PET-MAD choosing the steps (155 atoms): 8,901 s on 16 vCPUs (Intel Xeon).", "rev-vdW-DF2 single point of a molecule in our DFT code, with a search for lower electronic states (11 atoms): 13 s on 8 vCPUs (AMD EPYC).", "RPBE single point of a molecule in our DFT code, with a search for lower electronic states (11 atoms): 8 s on 8 vCPUs (AMD EPYC).", "HSE06-D3(BJ) single point of a molecule in our DFT code, with a search for lower electronic states (11 atoms): 28 s on 8 vCPUs (AMD EPYC).", "rev-vdW-DF2 single point in our DFT code, with a search for lower electronic states (144 atoms): 159 s on 16 vCPUs (AMD EPYC).", "RPBE single point in our DFT code, with a search for lower electronic states (144 atoms): 130 s on 16 vCPUs (AMD EPYC).", "HSE06-D3(BJ) single point in our DFT code, with a search for lower electronic states (144 atoms): 44 s on one H200.", "rev-vdW-DF2 single points on 3 structures in our DFT code, with a search for lower electronic states (155 atoms): 1,078 s on 16 vCPUs (Intel Xeon).", "RPBE single points on 3 structures in our DFT code, with a search for lower electronic states (155 atoms): 1,058 s on 16 vCPUs (Intel Xeon).", "HSE06-D3(BJ) single points on 3 structures in our DFT code, with a search for lower electronic states (155 atoms): 116 s on one H100.", "r²SCAN+rVV10 force constants by finite differences in our DFT code, 4 runs (144 to 155 atoms): 954 to 4,861 s each on 16 vCPUs (AMD EPYC, Intel Xeon).", "r²SCAN+rVV10 force constants by finite differences in our DFT code (11 atoms): 328 s on 8 vCPUs (AMD EPYC)."]}